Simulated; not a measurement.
{"formula": "SrEuMnO4", "space_group": "I4mm", "property": "plasma frequency and Fermi velocity", "method": {"name": "r²SCAN+U (U = 1.7 eV on Mn)", "program": "The DFT code and BoltzTraP2 26.3.1", "known_error": "In our tests on 28 metals, its plasma frequencies missed the measured ones by 13% in the median and were mostly too high, most of all in the magnets Fe and FeSn, at 1.7 and 2.6 times the measured."}, "notes": ["BoltzTraP2 interpolated the bands from 525 irreducible k-points. The sums over the Fermi surface are at 300 K, without spin–orbit coupling. The plasma frequency is Drude's, unscreened. All electrons are taken to have one mean free path λ, which isn't calculated. Correlations that make electrons heavier are left out.", "These figures depend on the U, and this method can leave a real Mott insulator metallic.", "These are the figures of the magnetic order that is given, and can change much with that order.", "The remaining notes are on the crystal's structure and ground state.", "r²SCAN puts Eu's filled 4f levels too high, which narrows the gap of a compound of divalent Eu or closes it, and its volume can be 5% too small. It also binds trivalent Eu too weakly, by about 0.6 eV for each Eu atom beyond its usual error, in our test against measurement.", "r²SCAN+U can choose the wrong magnetic order, or give one to a crystal that really has none."], "caution": "The crystal's structure or ground state is in some doubt; see the notes after the results.", "structure": {"cell": {"a": 3.853, "c": 12.18}, "sites": [["Sr", "2a", 0, 0, 0], ["Eu", "2a", 0, 0, 0.2831], ["Mn", "2a", 0, 0, 0.6425], ["O", "2a", 0, 0, 0.4802], ["O", "2a", 0, 0, 0.8028], ["O", "4b", 0, 0.5, 0.1484]], "relaxed_in": "r²SCAN+U (U = 1.7 eV on Mn)", "starting_structure": "a calculated one, made by putting other elements into a structure from the Materials Project or the Crystallography Open Database and relaxing it with the learned potential PET-OMat"}, "values": {"plasma_frequency_eV": 2.54, "rms_fermi_velocity_1e5_m_per_s": 1.73, "resistivity_times_mean_free_path_1e-16_ohm_m2": 43.2, "lowest_plasma_frequency_eV": 0.25, "highest_plasma_frequency_eV": 3.11, "resistivity_times_mean_free_path_along_best_axis_1e-16_ohm_m2": 29.1, "resistivity_times_mean_free_path_along_worst_axis_1e-16_ohm_m2": null, "spin_polarisation_of_current_percent": -97}, "ground_state": {"method": "r²SCAN+U", "program": "dft", "energy_above_hull_meV_per_atom": 0, "magnetic_order": "ferrimagnetic", "kind_of_order_is_decided_in_this_method": false}, "notes_on_the_results": {"notes": ["The plasma frequency is 3.11 eV in the ab plane and 0.25 along c, with a root mean square of 2.54.", "The resistivity times λ is 29.1 × 10⁻¹⁶ Ω m² in the ab plane and 1300 along c, with a harmonic mean of 43.2. A product of over 999 isn't given as a value, since it is only rough, and the k-mesh's noise can make it far too low.", "The mean plasma frequency is 0.30 eV for the majority spin and 2.53 eV for the minority spin, which add in squares. In these sums the two spins have 1.03 and 0.05 states per eV and atom, with root-mean-square velocities of 0.21 and 8.30 × 10⁵ m/s. With one relaxation time, the current's spin polarisation is 97%, in favour of the minority spin.", "The remaining notes are on the crystal's structure and ground state.", "Its Eu has a moment of about 6 μB, which marks it as trivalent, or nearly so. The real trivalent ion has no moment in its ground state, since its orbital moment, which is left out here, cancels its spin. r²SCAN+U also puts its one empty majority-spin 4f level at or just above the Fermi level, which closes any real gap or makes it far too narrow.", "The magnetic order is undecided, since the lowest states are too close to rank with confidence.", "The Mn ions lie on a symmetry axis and, by a rough count from the net moment, may have their d level partly filled. Uniform strains that split it led to no clearly lower state, but no run started from a Jahn–Teller distortion that alternates from ion to ion. So r²SCAN+U could have missed a gap that needs such a distortion, or an order of the orbitals or charges.", "The crystal comes out as a metal with its U, which suits insulators: a U favours moments, and an order of charges or orbitals that would open a gap can be missed."]}, "run_times": {"this_property": ["r²SCAN+U single point with band energies, 5 runs (7 atoms, 972 k-points, spin-polarised): from 14 s (bands at 87 k-points) to 31 s (bands at 320 k-points) on 16 vCPUs, summing to 2.0 min.", "BoltzTraP2, band interpolation and Boltzmann transport, 3 runs (7 atoms, 6 bands): from 17 s (210 irreducible k-points) to 18 s (87 irreducible k-points) on 4 vCPUs (AMD EPYC), summing to 52 s.", "Together these used 36 vCPU-minutes."]}}